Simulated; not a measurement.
{"formula": "Mg2SiO4", "space_group": "P-3m1", "property": "doping limits", "method": {"name": "r²SCAN supercells of the charged native defects, at one k-point, corrected for their size, and set against HSE06's band edges", "program": "VASP 6.6.1, with our DFT code for the band edges and the permittivity, and pydefect 0.10.1 for the correction", "known_error": "Where two crystals' limits differed by 0.75 eV or more, the one with the lower value had reached the higher measured carrier density in 26 of 26 p-type pairs, mostly against three oxides, and 36 of 47 n-type ones, and in wide gaps the limits can be too hopeful by 0.7 eV or more."}, "notes": ["The limits are from vacancies of Mg, Si and O; the vacancy of a whole SiO₄ ion; interstitial Mg, Si and O; the antisites O on Mg, O on Si, Mg on O, Si on O, Si on Mg and Mg on Si. Net charges are in brackets, with any spin. With its electrons paired, each is taken at its usual charges, or, if it has none, at growing charges of both signs, up to one that is too great for it, and beyond 4 only as far as its ions' full charges lead. Unpaired electrons are tried where one of those states has a level for them. A listed state needn't be the defect's stable one anywhere in the gap, and at a high charge may include carriers that the host traps beside it. No molecular ion was calculated as an interstitial. The supercell has 84 atoms, and its images lie 9.6 Å apart. There, at one mean-value k-point, away from Γ, VASP relaxed 110 defect structures with PBEsol, and then, with r²SCAN, each defect's best at each charge that it held. A relaxation stops, often at its first step in the second functional, once it is predicted to gain under 4 meV more in the first or 8 meV in the second, and that gain is counted. One that runs out of steps may have up to 50 meV left. The size correction (after Kumagai and Oba) uses a static permittivity of 6.7 to 7.9 by axis.", "A limit is the Fermi level at which the first of these native defects costs nothing, and says nothing of whether a dopant dissolves or is shallow.", "The remaining notes are on the crystal's structure and ground state.", "A real form can lie above another if it is made at high pressure or temperature. DFT can also misrank two forms, as r²SCAN puts rutile above anatase, and hcp Co above bcc.", "The gap in r²SCAN is typically 20 to 30% too narrow, by our tests."], "caution": "Some of these results are doubtful; see the notes after them.", "structure": {"cell": {"a": 5.939, "c": 4.777}, "sites": [["Mg", "1a", 0, 0, 0], ["Mg", "3f", 0.5, 0, 0.5], ["Si", "2d", "1/3", "2/3", 0.073], ["O", "2d", "1/3", "2/3", 0.735], ["O", "6i", 0.1884, 0.8116, 0.2232]], "relaxed_in": "r²SCAN", "starting_structure": "a calculated one from the Materials Project"}, "values": {"host_band_gap_eV": 6.67, "p_type_limit_above_valence_band_eV": 1.26, "n_type_limit_below_conduction_band_eV": 0.86, "growth_for_these_limits": "the best for each doping", "are_only_lower_bounds": true}, "ground_state": {"method": "r²SCAN", "program": "our DFT code", "energy_above_hull_meV_per_atom": 66, "magnetic_order": "none"}, "notes_on_the_results": {"notes": ["Aligned by the mean electrostatic potential, HSE06's valence-band top lies 0.87 eV below r²SCAN's, and its conduction-band bottom 0.18 eV above r²SCAN's, whose gap is 5.62 eV with the supercell's settings. The chemical potentials are bounded by the crystal's competing phases, calculated in our DFT code with r²SCAN at 0 K, and by O₂ at 1000 K and 1 bar, with free energies from CODATA and the NIST-JANAF tables. Lower forms of this crystal don't count as competing phases. So where a listed phase is only such a form with defects in it, as judged by its atoms' distances to their neighbours, its energy is raised by this crystal's height above that form. These energies put the crystal 38 meV per atom above its competing phases of other formulas, so it is taken as level with them, which narrows the chemical potentials' range or fixes them.", "p-type limit: 1.26 eV, counted from the valence-band top into the gap. With the Fermi level there, interstitial Mg (2+) costs nothing. This is with chemical potentials, counted from the elements at 0 K, of −4.92 eV for Mg, −7.13 eV for Si and −1.10 eV for O, in equilibrium with O₂ gas at 1000 K and 1 bar, solid Mg₁₄Si₅O₂₄ and solid MgSiO₃ from the Materials Project.", "In that growth, with the Fermi level at the valence-band top, the formation energies, in the order in which the donors would pin it, are −2.51 eV for interstitial Mg (2+), −1.92 eV for Si on Mg (2+), −1.57 eV for the O vacancy (2+), −2.24 eV for interstitial Si (4+), −2.08 eV for Mg on O (4+), −0.40 eV for the SiO₄ vacancy (4+), an uncertain amount for Si on O (6+), 0.80 eV for Mg on O (3+, spin 1/2), 1.25 eV for the SiO₄ vacancy (3+, spin 1/2), an uncertain amount for Si on O (5+, spin 1/2), 1.75 eV for interstitial Si (3+, spin 1/2), 2.34 eV for Si on O (4+), 2.57 eV for Mg on O (2+), 5.47 eV for Si on O (3+, spin 1/2), 1.95 eV for the O vacancy (+, spin 1/2), 6.57 eV for O on Si (2+), 3.70 eV for interstitial Mg (+, spin 1/2), 7.55 eV for Si on O (2+), 4.30 eV for Si on Mg (+, spin 1/2), 5.55 eV for O on Mg (+, spin 1/2), 6.00 eV for O on Si (+, spin 1/2) and 12.51 eV for Si on O (+, spin 1/2). Where an amount is called uncertain, the potentials at the distant atoms, on which its correction for the supercell's size is aligned, disagree among themselves. Where a defect costs more at a greater charge, by these energies it never takes that charge with the Fermi level in the gap. For a lower form of interstitial Si (4+) and a lower form of Si on O (6+) there is only a rough estimate from PBEsol, by which each would pin the Fermi level later. Interstitial Mg (2+) has 6 O at 2.23 Å.", "n-type limit: 0.86 eV, counted from the conduction-band bottom into the gap. With the Fermi level there, the Mg vacancy (2−) costs nothing. This is with chemical potentials, counted from the elements at 0 K, of −1.35 eV for Mg, 0.00 eV for Si and −4.66 eV for O, in equilibrium with elemental Si, solid Mg₁₄Si₅O₂₄ and solid MgSiO₃ from the Materials Project.", "In that growth, with the Fermi level at the conduction-band bottom, the formation energies, in the order in which the acceptors would pin it, are −1.72 eV for the Mg vacancy (2−), −0.68 eV for Mg on Si (2−), an uncertain amount for the Si vacancy (4−), an uncertain amount for O on Mg (4−), 1.31 eV for interstitial O (2−), an uncertain amount for O on Si (6−), an uncertain amount for O on Mg (3−, spin 1/2), an uncertain amount for O on Si (5−, spin 1/2), 7.12 eV for O on Si (4−), 4.12 eV for Si on O (2−), 8.84 eV for Mg on O (4−), 4.87 eV for O on Mg (2−), 7.55 eV for Mg on O (3−, spin 1/2), 2.71 eV for the Mg vacancy (−, spin 1/2), 8.72 eV for O on Si (3−, spin 1/2), 3.56 eV for Mg on Si (−, spin 1/2), 7.31 eV for Mg on O (2−), 3.91 eV for interstitial O (−, spin 1/2), 4.52 eV for Si on O (−, spin 1/2), 11.06 eV for O on Si (2−), 7.12 eV for Mg on O (−, spin 1/2), 8.34 eV for O on Mg (−, spin 1/2) and 13.53 eV for O on Si (−, spin 1/2). Where an amount is called uncertain, the potentials at the distant atoms, on which its correction for the supercell's size is aligned, disagree among themselves. Where a defect costs more at a greater charge, by these energies it never takes that charge with the Fermi level in the gap. For the Si vacancy (3−) and a lower form of O on Mg (4−) there is only a rough estimate from PBEsol, by which each would pin the Fermi level later. Around the Mg vacancy (2−), its 6 nearest O (at first 2.05 to 2.09 Å away) move about 0.15 Å outwards.", "HSE06 often falls short in a gap this wide. DD-RSH-CAM, a hybrid whose exact exchange follows the crystal's screening in r²SCAN, puts the band edges 9.1 eV apart, by our DFT code and without spin–orbit coupling. In oxides that is often 0.5 eV or more too wide. With its edges in place of HSE06's, the same defects would give a p-type limit of 3.05 eV and an n-type limit of 1.51 eV. That can't be trusted across so large a difference, but the limits from HSE06 are probably too hopeful.", "At a charge of +2 the O vacancy was also relaxed from structures in which the atom that had lost its O was bonded to another anion nearby, though only on the site that was otherwise the lowest. That led to the lowest form that is counted, and in it every Si again has at least as many anions bonded to it as in the perfect crystal. A lower form isn't ruled out. In the O vacancy (2+) an atom has left its site, or a hole lies some way off, so the defect has no clear centre. The size correction's point charge is then put at whichever of several places, among the defect's parts, makes the correction largest. One point charge describes so extended a defect only roughly, so that energy is less sure. For every defect but the O vacancy at +1 and +2, the size correction isn't moved to follow the host's atoms that leave their sites. So a defect around which they have done that may have too low an energy, by tenths of an eV or, at high charges, by over 1 eV.", "O on Mg (2+), O on Si (4+) and O on Si (3+) are left out, since each doesn't hold that charge here, and takes electrons from the valence band or from distant atoms. Si on O (4−) and Si on O (3−) are left out, since each doesn't hold that charge here, and gives electrons to the conduction band or to distant atoms. Whether a defect holds a charge was tested only in PBEsol or r²SCAN, so a state that is left out might be held with the Fermi level between r²SCAN's band edge and HSE06's. A hole or an electron in a wide orbital that is made of a band's own states is taken to move with that band's edge from r²SCAN to HSE06. The formation energies above include that change, which is 0.18 eV for interstitial Mg (+, spin 1/2) and 0.18 eV for Si on Mg (+, spin 1/2).", "The remaining notes are on the crystal's structure and ground state.", "The crystal lies 66 meV per atom above another structure of this formula, a measured one (COD 9014297) in space group Pnma."]}, "run_times": {"this_property": ["Our DFT code, r²SCAN single point (14 atoms, 80 k-points): 6 s on 4 vCPUs (AMD EPYC).", "Our DFT code, HSE06 single point (14 atoms, 48 k-points): 13 s on 16 vCPUs (AMD EPYC).", "Our DFT code, r²SCAN single point with band energies (14 atoms, 150 k-points, bands at 4 k-points): 9 s on 4 vCPUs (AMD EPYC).", "Our DFT code, r²SCAN DFPT Γ-point phonons, permittivity and Born charges with their ground state (14 atoms, 80 k-points, further k-points of its own for the field's response): 19 s on 16 vCPUs (AMD EPYC).", "pydefect, finite-size charge corrections, 157 runs: 2 to 4 s each on 4 vCPUs, summing to 7.2 min.", "Our DFT code, r²SCAN DFPT permittivity and Born charges with their ground state (14 atoms, 80 k-points, further k-points of its own for the field's response): 7 s on 16 vCPUs (AMD EPYC).", "Our DFT code, RPA@r²SCAN dielectric matrix at one q-point with its ground state (14 atoms, 9 k-points, 1,310 empty bands, 150 eV screening cutoff): 17 s on 16 vCPUs (AMD EPYC).", "Our DFT code, DD-RSH-CAM single point (14 atoms, 48 k-points): 19 s on 16 vCPUs (AMD EPYC).", "Its runs, timed or not, include those on the perfect crystal, and any on an element, but not those behind its hull of competing phases."]}}